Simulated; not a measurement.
{"formula": "Ca4Ti4O11", "space_group": "Pm", "property": "magnetic ground state among collinear orders", "method": {"name": "r²SCAN+U (U = 1.4 eV on Ti)", "program": "dft", "known_error": "On oxides and halides with a U in our tests, it told rightly whether a magnet has a net moment or is an antiferromagnet in 158 of 184, missed measured ordered moments by 0.3 μB on average, and gave an order to 10 of 11 that really have none. Its competing phases and elements may have used one too. Put on one zero, their energies agreed within 0.13 meV per atom in nine of ten, but about one magnetic run in fifty ended in another state."}, "notes": ["The moments are spins alone, and a site's is that within a sphere whose radius is about 0.4 of its atom's shortest bond.", "A label such as Ti1 counts that element's sites, in the structure's order."], "caution": "Some of these results are doubtful; see the notes after them.", "values": {"magnetic_order": "antiferromagnetic", "kind_of_order_is_decided_in_this_method": true, "net_moment_μB_per_formula_unit": 0.0, "site_moments_μB": {"Ti1": [0.29, -0.29]}, "list_of_orders": [{"order": "the ground state's order (spins opposed in all of the Ti1–Ti1 pairs at 3.86 Å and all at 5.38 Å)", "energy_meV_per_magnetic_atom": -9.1}, {"order": "spins opposed in all of the Ti1–Ti1 pairs at 3.86 Å and none at 5.38 Å (0.2 μB on Ti)", "energy_meV_per_magnetic_atom": -8.3}, {"order": "no moments", "energy_meV_per_magnetic_atom": 0}]}, "structure": {"cell": {"a": 5.385, "b": 7.642, "c": 5.487, "beta": 89.99}, "sites": [["Ca", "1a", 0, 0, 0], ["Ca", "1a", 0.4689, 0, 0.5007], ["Ca", "1b", 0.4921, 0.5, 0.4305], ["Ca", "1b", 0.9818, 0.5, 0.9171], ["Ti", "2c", 0.4949, 0.2442, 0.9673], ["Ti", "2c", 0.9814, 0.2514, 0.4686], ["O", "1a", 0.566, 0, 0.9176], ["O", "1a", 0.9024, 0, 0.4242], ["O", "1b", 0.0658, 0.5, 0.48], ["O", "2c", 0.1887, 0.2098, 0.7407], ["O", "2c", 0.2721, 0.2178, 0.2378], ["O", "2c", 0.6953, 0.2949, 0.6672], ["O", "2c", 0.7653, 0.3033, 0.1663]], "relaxed_in": "r²SCAN+U (U = 1.4 eV on Ti)", "starting_structure": "a calculated one from the Open Quantum Materials Database"}, "ground_state": {"method": "r²SCAN+U", "program": "dft", "energy_above_hull_meV_per_atom": 76}, "notes_on_the_results": {"notes": ["By their coarse meshes of k-points, the list's energies can be several meV off.", "Spins are parallel out to 3.73 Å, and opposed in all of the Ti1–Ti1 pairs at 3.91 Å and in all at 5.39 Å. The spins form (111) layers 1.8 Å apart, two up and two down. The pairs that O bridges at over 140° are Ti–O–Ti at 3.73 Å (152°), all parallel.", "This is the lowest state found from nine collinear starts. The list's distances and energies, per magnetic atom, are from rougher runs with fewer k-points, on the structure relaxed from parallel spins. With the two compared states relaxed and with the full k-points, this state lies 27 meV per magnetic atom below the state without moments. In the list, the state at 0 is a metal. The atoms that count as magnetic here are half of the Ti.", "This order ends lower than in the list, after a relaxation that shifts atoms by up to 0.05 Å.", "Where a spin is spread over several atoms, as here, the gap in r²SCAN+U was mostly from a tenth to nearly all of HSE06's in our tests."]}}